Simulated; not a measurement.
{"formula": "BaPt2Al", "space_group": "Pmmn", "property": "orbital make-up of the electronic states", "method": {"name": "r²SCAN, with Löwdin's projections of the states", "program": "our DFT code", "known_error": "In our tests on 61 crystals, our DFT code and VASP agreed within 0.05 eV on a centre and 1 point on a share nine times in ten, but another choice of orbitals often changes a share by 10 to 60% of itself, and typically moves a centre by 0.1 eV, or by 0.3 for an early metal's d and 0.7 for a metal's p."}, "notes": ["Our DFT code projects the states on free atoms' orbitals, made orthogonal by Löwdin's method, and our own script averages over energy, so counts and shares are approximate.", "A shell's centre is the mean energy of the middle 80% of its filled states, over all its element's atoms, and its marks are the means around their 10% and 90% points. Its count includes its share of the bonds, so a formally empty shell has one too.", "Energies are from the Fermi level, and states are counted down to −12 eV, or −17 for Ba 5p and Al 3p. A shell may have gaps between its marks, so its centre is a mean and needn't be a level. Weight in a distant band can pull a mark far out, and the centre too.", "Densities of states are of both spins, and are converged to about 5%, except beside narrow peaks and in dips. Those at the Fermi level are averaged over about 0.1 eV, so beside a steep edge they take in its tail.", "The rest of the states lies in shells that aren't named, such as most elements' outer s, or in no orbital, as between the atoms. Most metals' empty p shells aren't projected on, so their neighbours' counts and shares take in part of that weight.", "The empty d shell of Ba is projected on for the shares, and not for the counts.", "The d shell of Ba is wide enough to take in part of the neighbours' states, so its weight at the Fermi level can be too high.", "These states are calculated without spin–orbit coupling, which would split Ba 5p and Pt 5d."], "values": {"filled_shells": {"Ba 5p": {"electrons_per_atom": 6.0, "centre_eV": -13.56, "lower_mark_eV": -13.8, "upper_mark_eV": -13.1}, "Pt 5d": {"electrons_per_atom": 9.2, "centre_eV": -3.17, "lower_mark_eV": -5.1, "upper_mark_eV": -1.6}, "Al 3p": {"electrons_per_atom": 2.3, "centre_eV": -3.45, "lower_mark_eV": -6.6, "upper_mark_eV": -0.6}}, "states_at_the_fermi_level_per_eV_per_atom": 0.36, "mean_states_per_eV_per_atom_in_ranges_from_the_fermi_level": {"−1.5 to 0 eV": 0.49, "−0.3 to 0 eV": 0.3, "0 to 0.3 eV": 0.35, "0 to 1.5 eV": 0.51}, "shares_at_the_fermi_level_percent": {"Al 3p": 29, "Pt 5d": 21, "Ba 5d": 20, "the rest": 29}, "states_at_the_fermi_level_per_eV_per_atom_of_its_element": {"Ba 5d": 0.3, "Pt 5d": 0.15, "Al 3p": 0.43}}, "structure": {"origin_choice": 2, "cell": {"a": 4.323, "b": 6.991, "c": 6.291}, "sites": [["Ba", "2a", 0.25, 0.25, 0.1319], ["Pt", "4e", 0.25, 0.0555, 0.627], ["Al", "2b", 0.25, 0.75, 0.3977]], "relaxed_in": "r²SCAN", "starting_structure": "a calculated one from the Alexandria database"}, "ground_state": {"method": "r²SCAN", "program": "our DFT code", "energy_above_hull_meV_per_atom": 17, "magnetic_order": "none"}, "notes_on_the_results": {"notes": ["Within 1.5 eV of the Fermi level the density of states, per eV and atom and averaged over about 0.1 eV, is highest (1.63) at the lower end of that range. Within 1.5 eV of the Fermi level it is lowest (0.26) at −0.25 eV."]}, "run_times": {"this_property": ["Our DFT code, r²SCAN single point with density of states, 2 runs (8 atoms, 240 k-points, 1,650-point k-mesh for the density of states): 20 s each on 16 vCPUs (AMD EPYC).", "Of these, the runs added for the analysis of the shells (methods run: r²SCAN) used 5.3 vCPU-minutes.", "Of these, the runs added for the analysis of the Fermi level (methods run: r²SCAN) used 5.3 vCPU-minutes.", "A calculation may also rest on runs that weren't added for it."]}}